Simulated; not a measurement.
{"formula": "Ti4MnPd", "space_group": "P4/mmm", "property": "magnetic ordering temperature, exchange couplings and magnons", "method": {"name": "r²SCAN linear response, with a classical Monte Carlo", "program": "The DFT code and UppASD 6.0.2"}, "notes": ["The spins are turned slightly, with all the electrons free to relax, and the energy is mapped on E = −Σ J e·e over pairs of unit vectors, so a positive J favours parallel spins.", "The Curie–Weiss temperature is much rougher than an ordering temperature, and can have the wrong sign where couplings compete.", "A coupling's neighbours are the number of such pairs that an atom of its first site has, on average.", "An element's sites are numbered as they come in the structure.", "The remaining notes are on the crystal's structure and ground state.", "r²SCAN can give a metal moments that are too large, or that the real one lacks, and can choose the wrong order."], "caution": "Some of these results are doubtful; see the notes after them.", "values": {"neel_temperature_K": 573, "mean_field_temperature_K": 819, "curie_weiss_temperature_K": 736, "model_keeps_the_order": true, "magnon_bandwidth_meV": 298, "fastest_magnon_speed_km_per_s": 20, "slowest_magnon_speed_km_per_s": 16, "mean_spins_with_what_they_induce_μB": {"Mn": 1.94}, "chief_couplings": [{"pair": "Mn–Mn", "distance_Å": 3.12, "neighbours": 4, "spins": "parallel", "J_meV": 28.7}, {"pair": "Mn–Mn", "distance_Å": 4.42, "neighbours": 4, "spins": "parallel", "J_meV": 15.6}, {"pair": "Mn–Mn", "distance_Å": 6.25, "neighbours": 4, "spins": "parallel", "J_meV": 10.9}, {"pair": "Mn–Mn", "distance_Å": 6.99, "neighbours": 8, "spins": "parallel", "J_meV": -2.0}, {"pair": "Mn–Mn", "distance_Å": 8.84, "neighbours": 4, "spins": "parallel", "J_meV": 4.3}, {"pair": "Mn–Mn", "distance_Å": 9.37, "neighbours": 4, "spins": "parallel", "J_meV": -3.0}, {"pair": "Mn–Mn", "distance_Å": 9.61, "neighbours": 2, "spins": "opposed", "J_meV": -1.6}, {"pair": "Mn–Mn", "distance_Å": 10.58, "neighbours": 8, "spins": "opposed", "J_meV": -0.7}]}, "structure": {"cell": {"a": 3.124, "c": 9.611}, "sites": [["Ti", "2g", 0, 0, 0.3321], ["Ti", "2h", 0.5, 0.5, 0.1542], ["Mn", "1a", 0, 0, 0], ["Pd", "1d", 0.5, 0.5, 0.5]], "relaxed_in": "r²SCAN", "starting_structure": "a calculated one from the Alexandria database"}, "ground_state": {"method": "r²SCAN", "program": "dft", "energy_above_hull_meV_per_atom": 45, "magnetic_order": "antiferromagnetic"}, "notes_on_the_results": {"notes": ["In this calculation it is a metal. The moments on Ti1 (0.17 μB) and Ti2 (0.53 μB) count as induced, and not as spins. Induced moments are by Hirshfeld's partitioning.", "All of one atom's couplings add up to: Mn +212 meV. In such a sum each counts as positive where it favours this order. The model fades them out between 12 and 24 Å, and each sum is of the faded ones, though the chief couplings are given whole. In the model, parallel spins lie 11 meV per spin above this order, with the structure held.", "In the model this order is stable against every small turn, so no spiral, canting or other order lies lower.", "The magnons are from linear spin-wave theory without anisotropy. The higher magnons would be broadened by the electrons' spin flips.", "The response is on a k-mesh of 726 points, with a smearing of 0.1 eV.", "A metal's distant couplings converge slowly. In our test on 142 metals of up to 16 atoms, by the force theorem, a k-mesh 1.5 times as fine, with the couplings faded out by 36 Å, changed the mean-field temperature by a median 1%. It changed those stiffnesses and magnon speeds that we would give as values by a median 3%, and one in ten by over 14%, and it reversed the order's stability against small turns in 9 of the metals."]}, "run_times": {"this_property": ["r²SCAN single point (12 atoms, 72 k-points, spin-polarised, light settings): 13 s on 4 vCPUs (AMD EPYC).", "r²SCAN single point with exchange couplings (12 atoms, 726 k-points, spin-polarised): 10 min on 16 vCPUs (Intel Xeon).", "UppASD, classical Heisenberg Monte Carlo temperature scan with the model's ground state and spin waves (2 spins and 620 couplings per cell, supercells of some thousands of spins): 6.9 min on 2 vCPUs (AMD EPYC).", "Together these used 3.0 vCPU-hours."]}}